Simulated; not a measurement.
{"step": "SiCl2N(CH3)2* → N(CH3)2* + SiCl2*", "face": "tetragonal MoSi₂(110)", "about": "Part of a network of reactions for the thermal atomic layer deposition of MoSi2 on itself. The slab was cut from the crystal at rev-vdW-DF2's lattice (a = 3.215, c = 7.867 Å), and is 6.8 Å thick, with its lowest 50% of atoms held and Mo and Si outermost. In rev-vdW-DF2 its surface energy is 8% above that of the lowest face that was tried, (112), at chemical potentials midway between those of the film's equilibria with its two neighbouring solids. In rev-vdW-DF2's tests of this slab with Cl, CO and an adatom, a finer k-mesh than the energies' moved an energy of adsorption by up to 0.005 eV (0.2%), a wider cell (where the site was the same) by 0.007 eV (0.3%), and more held layers by 0.04 eV (2.1%), where the percentages are of those energies' mean size. The film is taken to be this form of the crystal, though it may grow in another, or be amorphous.", "method": "Plane-wave PAW DFT in our DFT code. rev-vdW-DF2 made the structures and vibrations, from starts that learned potentials proposed, and r²SCAN+rVV10, optB88-vdW and RPBE are single points on those structures. optB88-vdW is close kin to rev-vdW-DF2, so their agreement shows little, and RPBE has no dispersion, so it binds large fragments too weakly. A star marks what is adsorbed. Each fragment is alone in its cell on a clean face, where a film that grows is crowded and rough. Energies are electronic, with no zero-point energy unless they say so. The slab is Mo28Si56, with its lowest 42 atoms held, in a cell of 1.25 nm² by 25 Å, with a dipole correction. Its k-mesh is 2×2 shifted for structures and 3×3 for energies, which are extrapolated from a Gaussian smearing of 0.2 eV. Each energy had a search for lower electronic states. rev-vdW-DF2's also tested for a magnet, and the other methods have spin only where it found one. Wavenumbers are with the slab held still, so by the reduced mass the stretch of a bond to one of its atoms is too low, by up to about half where that atom is much the lighter. Reactants and products are each at their lowest found, and apart, from runs that aren't among those timed here. Atoms count as bonded within 1.22 times the sum of their covalent radii plus 0.1 Å, and hollows of different stacking aren't told apart.", "search": "The learned potential PET-MAD began 18 scans and 40 guesses with the bonds half made, and refined the lowest, which it also tried at 24 other places. Another learned potential climbed from 32 copies of the lowest tops. DFT tried 3 of the lowest paths, and a lower one may exist. Moves between sites and conformers are taken to be faster than the step. One calculator jumped between all these structures, which is the likely cause of any warning on its trajectory's energy.", "known_errors": ["Against 15 barriers of small molecules on Ru, Rh, Ir and NiAl, derived from measurements (three are those of functionals that match molecular beams, one of them RPBE), the mean absolute error was 0.41 eV (46% of the mean size) in rev-vdW-DF2, 0.50 (55%) in r²SCAN+rVV10, 0.35 (39%) in optB88-vdW and 0.16 (18%) in RPBE. On average rev-vdW-DF2 put the 7 from the gas 0.56 eV (77%) too low, the 5 splittings on the surface 0.29 eV (31%) too low and the 3 recombinations 0.28 eV (22%) too high. In rev-vdW-DF2, 29 differences between them of over 0.2 eV (0.87 on average) were 58% off, and 86% had the right sign. So rev-vdW-DF2 missed our pass mark (0.2 eV and 25%, with differences under 50% off and 85% right in sign). RPBE met it. Trends between faces are barely tested. No measured case had a halogen, a precursor or a large ligand, or was on Mo or a silicide.", "A random 162 steps were searched again on PET-MAD alone, about three times as hard and from another seed. In rev-vdW-DF2 its top was over 0.1 eV lower (about 14% of a typical barrier) in 24, and that much higher in 11. Only 10 of the lower ones were converged saddles that lead to the products, and those were at most 0.5 eV lower.", "As a test of the program alone, VASP made r²SCAN+rVV10 single points on the same structures for 1099 steps of smaller fragments without spin. Its barriers differed from our DFT code's by a mean 0.004 eV (0.6% of their mean size), and by at most 0.03."], "outcome": "The top is a saddle that was converged on DFT's forces, with a negative curvature along its mode. DFT relaxations from its two sides gave the structures before and after it. Those could stop at 0.05 eV/Å, so either may be a shelf and no true minimum.", "top_above_the_reactants_eV": {"rev-vdW-DF2": 0.95, "r²SCAN+rVV10": 1.12, "optB88-vdW": 0.95, "RPBE": 0.97, "range": "0.17 eV, 17% of their mean size (0.17 eV without RPBE)"}, "reaction_energy_eV": {"rev-vdW-DF2": 0.39, "r²SCAN+rVV10": 0.44, "optB88-vdW": 0.45, "RPBE": 0.28, "range": "0.17 eV, 44% of their mean size (0.06 eV without RPBE)", "signs": "agree"}, "rates": {"about": "By transition-state theory, at kT/h over the highest in free energy of the top and the two sides, with no tunnelling, diffusion or count of equivalent paths. Where two fragments meet, a constant is per site, and is to be multiplied by both coverages. The adsorbate's atoms vibrate harmonically on a rigid slab, with imaginary modes and those under 50 cm⁻¹ raised to that, which understates the entropy of what is loosely bound.", "°C": [200, 300, 400], "forward": {"rev-vdW-DF2_zero_point_change_to_the_top_eV": -0.04, "rev-vdW-DF2_prefactor_over_the_top_at_300_°C_per_s": "1.3e+13", "log10_rate_constant_per_s": {"rev-vdW-DF2": [3.4, 5.1, 6.3], "r²SCAN+rVV10": [1.6, 3.6, 5.1], "optB88-vdW": [3.4, 5.2, 6.4], "RPBE": [3.2, 5.0, 6.2], "range": [1.8, 1.6, 1.3], "range_without_RPBE": [1.8, 1.6, 1.3]}}, "backward": {"rev-vdW-DF2_zero_point_change_to_the_top_eV": 0.02, "rev-vdW-DF2_prefactor_over_the_top_at_300_°C_per_s": "3.0e+11", "log10_rate_constant_per_s": {"rev-vdW-DF2": [5.3, 6.4, 7.1], "r²SCAN+rVV10": [4.0, 5.3, 6.2], "optB88-vdW": [6.0, 6.9, 7.6], "RPBE": [4.0, 5.3, 6.2], "range": [2.0, 1.6, 1.4], "range_without_RPBE": [2.0, 1.6, 1.4]}}}, "in_rev-vdW-DF2": {"apart": {"SiCl2N(CH3)2*": "N to 1 Si; Si to 1 Mo and 1 Si", "N(CH3)2*": "N to 1 Mo", "SiCl2*": "Cl to 1 Mo; Si to 2 Mo and 2 Si"}, "along_the_path": {"before": {"eV_against_the_top_on_the_structures_mesh": -0.5, "parting_N5–Si10_Å": 1.94, "bonded": "N to 1 Mo; Si to 1 Mo and 2 Si"}, "top": {"eV_against_the_top_on_the_structures_mesh": 0.0, "parting_N5–Si10_Å": 2.79, "bonded": "N to 1 Mo; Si to 1 Mo and 2 Si"}, "after": {"eV_against_the_top_on_the_structures_mesh": -0.49, "parting_N5–Si10_Å": 3.96, "bonded": "N to 1 Mo; Si to 1 Mo"}}, "at_the_top": {"bonds_to_the_slab_Å": {"N5–Mo(s)": [2.19], "Si10–Mo(s)": [2.45], "Si10–Si(s)": [2.92, 2.93]}, "own_bonds_Å": {"C1–N5": 1.47, "N5–C6": 1.47, "Si10–Cl11": 2.1, "Si10–Cl12": 2.1}, "bader_charge_e": -0.56, "bader_charges_e": {"C1": 0.31, "N5": -1.05, "C6": 0.31, "Si10": 1.34, "Cl11": -0.73, "Cl12": -0.73}, "work_function_eV": {"clean": 4.45, "with_it": 4.67}, "d_band_centre_of_the_bonded_atoms_when_clean_eV": -0.11, "largest_move_of_a_slab_atom_Å": 0.17, "wavenumbers_cm-1": "249i 26 56 64 101 121 136 176 200 217 235 252 305 318 322 480 485 512 891 1010 1057 1087 1102 1178 1377 1397 1409 1425 1429 1439 2859 2863 2928 2931 2968 2972", "structure_Å": "C1 0.00 0.00 2.91; H2 -0.10 -1.10 2.98; H3 0.01 0.40 3.94; H4 0.98 0.22 2.46; N5 -1.10 0.59 2.13; C6 -2.32 0.45 2.92; H7 -2.18 0.82 3.95; H8 -3.16 1.01 2.48; H9 -2.63 -0.62 2.99; Si10 -0.57 3.32 2.17; Cl11 -2.17 3.64 3.49; Cl12 1.05 3.02 3.48; Mo(s) -1.22 0.01 0.03; Si(s) 0.57 1.92 -0.12; Si(s) -2.17 2.45 -0.12; Mo(s) -0.39 4.31 -0.06"}}, "run_times": ["a search for a fragment's poses with the learned potential PET-MAD (96 atoms): 564 s on 16 vCPUs (AMD EPYC).", "a search for a step's saddles with the learned potential PET-MAD (96 atoms): 521 s on 16 vCPUs (AMD EPYC).", "rev-vdW-DF2 search for a saddle and its ends in our DFT code, with the learned potential PET-MAD choosing the steps (96 atoms): 1,046 s on 16 vCPUs (AMD EPYC).", "rev-vdW-DF2 relaxation of a slab in our DFT code (84 atoms): 23 s on 16 vCPUs (AMD EPYC).", "rev-vdW-DF2 single point on a slab in our DFT code, with a search for lower electronic states, 3 runs (84 to 96 atoms): 23 to 313 s each on 16 vCPUs (AMD EPYC).", "r²SCAN+rVV10 single point on a slab in our DFT code, with a search for lower electronic states, 2 runs (84 to 96 atoms): 89 to 284 s each on 16 vCPUs (AMD EPYC, Intel Xeon).", "optB88-vdW single point on a slab in our DFT code, with a search for lower electronic states, 2 runs (84 to 96 atoms): 34 to 41 s each on 16 vCPUs (AMD EPYC).", "RPBE single point on a slab in our DFT code, with a search for lower electronic states, 2 runs (84 to 96 atoms): 37 to 47 s each on 16 vCPUs (AMD EPYC).", "searches for saddles and their ends with a learned potential, and not DFT (96 atoms): 24 s on one shared H100.", "rev-vdW-DF2 force constants of an adsorbate by finite differences in our DFT code, 2 runs (96 atoms): 1,102 to 1,355 s each on 16 vCPUs (Intel Xeon)."]}